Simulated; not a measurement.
{"formula": "Ni14AlGe", "space_group": "P4/mmm", "property": "Bader charges", "method": {"name": "r²SCAN, with Bader's analysis of the density", "program": "our DFT code", "known_error": "In our tests on over 100 crystals, our DFT code's and VASP's mean charges of an element differed by 0.01 e in the median, and by about 0.3 e at most, in perchlorates, where our DFT code's match a calculation with all the electrons."}, "notes": ["Sites are numbered by element in the order of the structure's list, and are given only where an element's atoms differ by 0.05 e or more.", "A Bader charge is not an oxidation state: in a salt it's usually smaller, and in an alloy it also counts how the atoms share the space.", "Our own script averages the atoms' charges, and gives any maximum of the density on a bond between two like atoms of a non-metal or metalloid to those atoms.", "Electrons between the atoms, as in an electride, count as an atom's unless the density has a maximum there.", "The remaining notes are on the crystal's structure and ground state.", "r²SCAN can give a metal moments that are too large, or that the real one lacks, and can choose the wrong order."], "structure": {"cell": {"a": 4.969, "c": 6.995}, "sites": [["Ni", "1a", 0, 0, 0], ["Ni", "1c", 0.5, 0.5, 0], ["Ni", "2e", 0, 0.5, 0.5], ["Ni", "2f", 0, 0.5, 0], ["Ni", "8r", 0.25, 0.25, 0.2452], ["Al", "1b", 0, 0, 0.5], ["Ge", "1d", 0.5, 0.5, 0.5]], "relaxed_in": "r²SCAN", "starting_structure": "a calculated one from the Alexandria database"}, "values": {"mean_charges_e": {"Ni": -0.16, "Al": 2.04, "Ge": 0.19}, "charges_of_unlike_sites_e": {"Ni1": 0.04, "Ni2": 0.03, "Ni3": -0.38, "Ni4": -0.01, "Ni5": -0.19}, "mean_basin_volumes_Å3": {"Ni": 11.1, "Al": 5.0, "Ge": 12.3}}, "ground_state": {"method": "r²SCAN", "program": "our DFT code", "energy_above_hull_meV_per_atom": 31, "magnetic_order": "ferromagnetic"}, "run_times": {"this_property": ["Our DFT code, r²SCAN single point with Bader charges (16 atoms, 1,200 k-points, spin-polarised): 3.6 min on 16 vCPUs (Intel Xeon)."]}}